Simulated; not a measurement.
{"formula": "FrAgCl2", "space_group": "Cmcm", "property": "relaxed structure and formation energy", "method": {"name": "r²SCAN+rVV10", "program": "dft", "known_error": "On compounds with a large volume per atom in our tests, it missed measured formation enthalpies by 0.06 eV per atom and volumes by 1.7% on average."}, "notes": ["The values with spin–orbit coupling rest on a further run, with no atom moved. All the others leave it out.", "The hull is built from a list of measured and predicted phases of these elements, in the same method. Most of those were relaxed by a learned potential and then loosely by DFT, which in a few left the potential's cell as it was.", "A label such as Cl1 counts that element's sites, in the structure's order.", "The formation energy is relative to bcc Fr (a calculated form, as the solid has never been made), fcc Ag and Cl₂ molecules.", "Nearly all the compounds of Fr from which the hull is built are copies of like elements' compounds, so a missing competing phase is likelier than usual.", "Francium has no stable isotope, so this crystal is radioactive.", "r²SCAN+rVV10 puts Cu's and Ag's filled d levels too high, so such a compound's gap is typically 1 to 2 eV too narrow, and can close."], "values": {"formation_energy_eV_per_atom": -1.486, "energy_above_hull_meV_per_atom": 0, "band_gap_eV": 2.75, "gap_is_direct": false, "least_direct_gap_eV": 3.08, "density_g_per_cm3": 5.58, "volume_Å3_per_atom": 29.9, "magnetic_order": "none", "formation_energy_with_spin_orbit_eV_per_atom": -1.484, "band_gap_with_spin_orbit_eV": 2.73, "least_direct_gap_with_spin_orbit_eV": 3.0, "dimensions_of_bonding": 3, "is_polar": false, "nearest_neighbours_Å": {"Ag–Cl": 2.51, "Fr–Cl": 3.54}, "neighbours": {"Fr": "8 Cl (2 at 3.54, 4 at 3.61 and 2 at 3.72 Å) [FrCl₈ cube; 2 more Cl at 4.43 Å]", "Ag": "5 Cl (1 at 2.51, 2 at 2.61 and 2 at 2.85 Å)", "Cl1": "1 Ag at 2.51 Å and 6 Fr (4 at 3.61 and 2 at 3.72 Å)", "Cl2": "4 Ag (2 at 2.61 and 2 at 2.85 Å) and 2 Fr at 3.54 Å"}, "lowest_mixture_of_other_formulas": [{"formula": "AgCl", "space_group": "Fm-3m", "share_of_atoms": 0.5, "formation_energy_eV_per_atom": -0.673, "structure_is_from": "the Materials Project"}, {"formula": "FrCl", "space_group": "Pm-3m", "share_of_atoms": 0.5, "formation_energy_eV_per_atom": -2.266, "structure_is_by_analogy": true}], "energy_above_that_mixture_meV_per_atom": -16}, "structure": {"cell": {"a": 4.508, "b": 19.04, "c": 5.575}, "sites": [["Fr", "4c", 0, 0.0878, 0.25], ["Ag", "4c", 0, 0.3007, 0.25], ["Cl", "4c", 0, 0.4327, 0.25], ["Cl", "4c", 0, 0.7315, 0.25]], "relaxed_in": "r²SCAN+rVV10", "before_relaxation": {"source": "a guess, made by putting other elements into another crystal's structure, with its cell estimated from like compounds, by learned potentials and a fit to DFT's volumes", "space_group": "Cmcm", "cell": {"a": 4.456, "b": 19.572, "c": 5.745}, "sites": [["Fr", "4c", 0, 0.081, 0.25], ["Ag", "4c", 0, 0.2982, 0.25], ["Cl", "4c", 0, 0.4299, 0.25], ["Cl", "4c", 0, 0.7213, 0.25]]}}, "notes_on_the_results": {"notes": ["DFT reaches this structure both by itself and after a learned potential has taken the relaxation's first steps. No distortion of lower symmetry was looked for, except any that an order of spins or orbitals brings, so the crystal may be unstable against one.", "Through its 5 Cl, Ag shares edges with 4 Ag, and corners with 4 Ag (Ag–Cl–Ag 119 to 155°). That count leaves out Fr.", "Another structure of this formula, one built by analogy with a form of CsAgCl₂, in space group P4/nmm, lies 1 meV per atom above the crystal, which counts as a tie, and its volume is about 5% larger.", "The relaxed crystal is itself among the listed phases, one built by analogy with a form of CsAgCl₂.", "No moments survive from a start with parallel spins.", "The band gap is indirect, from the zone-boundary point k = (0.5, 0.5, 0.5) to Γ. The least direct gap lies at Γ. Here k is in the reciprocal axes of the conventional cell."]}, "run_times": {"relaxation_and_ground_state": ["The learned potential PET-MAD, first guess at the structure, which DFT may not use (8 atoms): 11 s on 4 vCPUs (Intel Xeon).", "r²SCAN+rVV10 single point, 4 runs (8 atoms): from 39 s (36 k-points) to 94 s (40 k-points, spin-polarised) on 4 vCPUs (Intel Xeon), summing to 4.7 min.", "r²SCAN+rVV10 relaxation, 2 runs (8 atoms): 2.0 min (36 k-points, 5 steps) and 2.6 min (40 k-points, 6 steps) on 4 vCPUs (Intel Xeon).", "r²SCAN+rVV10 single point with band energies, 2 runs (8 atoms, 40 k-points): 37 s (bands at 11 k-points) and 43 s (bands at 72 k-points) on 4 vCPUs (Intel Xeon).", "r²SCAN+rVV10+SOC single point with band energies (8 atoms, 36 k-points, bands at 13 k-points): 48 s on 16 vCPUs (Intel Xeon).", "Together these used 56 vCPU-minutes."]}}